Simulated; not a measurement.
{"formula": "BaO", "space_group": "P6_3/mmc", "property": "point defect", "of": {"defect": "interstitial O"}, "method": {"name": "HSE06 supercell at one k-point, with the atoms held where r²SCAN left them after a search in PBEsol, and corrected for its size", "program": "VASP 6.6.1, with our DFT code for the band gap and the permittivities, and pydefect 0.10.1 for the correction", "known_error": "This sort of defect wasn't checked systematically, but donors' levels deeper than 0.1 eV were 0.3 eV from measured ones on average, and anion vacancies' 0.5 eV."}, "notes": ["Charges from +2 to −2 were calculated, in a supercell of 48 atoms whose images lie 10.1 Å apart. There, at one mean-value k-point, away from Γ, VASP relaxed 16 defect structures with PBEsol, and then, with r²SCAN, the best at each charge that the defect held. A relaxation stops, often at its first step in the second functional, once it is predicted to gain under 4 meV more in the first or 8 meV in the second, and that gain is counted. One that runs out of steps may have up to 50 meV left. The size correction (after Kumagai and Oba) uses a static permittivity of 16 to 38 by axis.", "Each charge's spin was chosen in PBEsol, at a k-point that splits degenerate levels, so a higher one may be the true one. Only the nearest neighbours are listed, so longer bonds may be left out.", "The remaining notes are on the crystal's structure and ground state.", "A real form can lie above another if it is made at high pressure or temperature. DFT can also misrank two forms, as r²SCAN puts rutile above anatase, and hcp Co above bcc.", "The gap in r²SCAN is typically 20 to 30% too narrow, by our tests."], "caution": "Some of these results are doubtful; see the notes after them.", "structure": {"cell": {"a": 3.787, "c": 6.616}, "sites": [["Ba", "2c", "1/3", "2/3", 0.25], ["O", "2a", 0, 0, 0]], "relaxed_in": "r²SCAN", "starting_structure": "a calculated one from the Materials Project"}, "values": {"host_band_gap_eV": 3.81, "stable_charges": [0, -2], "further_charges_may_be_stable": true, "transition_levels": [{"charges": "0/-2", "above_valence_band_eV": 2.11, "below_conduction_band_eV": 1.7}]}, "ground_state": {"method": "r²SCAN", "program": "our DFT code", "energy_above_hull_meV_per_atom": 15, "magnetic_order": "none"}, "notes_on_the_results": {"notes": ["VASP then ran HSE06 on four of the defect's structures and on the perfect cell, with the atoms held. Those are the states that were stable in r²SCAN or might become so, and the hybrid hasn't tested any other charge. The valence-band top is the perfect cell's highest level, moved by r²SCAN's step from its k-point to the true top, and the gap of 3.8 eV is HSE06's by our DFT code.", "A charge of +1 isn't counted, since its last carriers may belong to the host, and stay near the defect only in so small a cell. But it may be a real state of the defect.", "As the Fermi level rises through the gap, the defect's charge seems to go from +1 to 0, then −2. (+1/0) isn't settled, and came out 0.01 eV above the valence-band top and 3.79 eV below the conduction-band bottom. (0/−2) lies 2.11 eV above the valence-band top and 1.70 eV below the conduction-band bottom. It takes more than one electron at once (negative U), and there the charge −1 lies 0.60 eV higher.", "Counting from the valence-band top, the study from r²SCAN's energies, in the same gap, has (0/−2) at 2.01 eV.", "At a charge of −2, it has 4 Ba at 2.33 to 2.49 Å and 3 O at 2.84 Å. At a charge of 0, it has 1 O at 1.48 Å, and one O atom has moved 0.7 Å away from it. At a charge of +1, with one unpaired electron and 63% of the atoms' spin on five O, it has 1 O at 1.46 Å, and one O atom has moved 0.7 Å away from it.", "At a charge of +1, HSE06 leaves a force of 2.0 eV/Å, net of any in the perfect cell, on an atom, so that state might gain up to some tenths of an eV by relaxing.", "HSE06 often makes so wide a gap too narrow, by a few tenths of an eV or, in the widest, by over 2 eV, so levels may lie further from one edge or both than is given, and one just inside the true gap may be missed.", "The remaining notes are on the crystal's structure and ground state.", "The crystal lies 15 meV per atom above another structure of this formula, a measured one (COD 9008599) in space group Fm-3m."]}, "run_times": {"this_property": ["Our DFT code, r²SCAN single point (4 atoms, 144 k-points): 4 s on 4 vCPUs (Intel Xeon).", "Our DFT code, HSE06 single point with band energies (4 atoms, 144 k-points, bands at 1 k-point): 7 s on 16 vCPUs (AMD EPYC).", "Our DFT code, r²SCAN single point with band energies (4 atoms, 320 k-points, bands at 4 k-points): 7 s on 4 vCPUs (Intel Xeon Platinum 8259CL).", "Our DFT code, r²SCAN DFPT Γ-point phonons, permittivity and Born charges with their ground state (4 atoms, 196 k-points, 196-point k-mesh for the density and further k-points of its own for the field's response): 15 s on 4 vCPUs (Intel Xeon 6975P-C).", "pydefect, finite-size charge corrections, 17 runs: 2 to 3 s each on 4 vCPUs (AMD EPYC), summing to 40 s.", "Its runs, timed or not, include those on the perfect crystal, and the semilocal search for the defect's structures."]}}